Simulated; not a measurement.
{"formula": "CoNiPt", "space_group": "Imm2", "property": "relaxed structure and formation energy", "method": {"name": "r²SCAN", "program": "dft", "known_error": "On magnetic metals in our tests, it missed measured formation enthalpies by 0.08 eV per atom and volumes by 2% on average. Its competing phases and elements may have used any of our builds. Put on one zero, their energies agreed within 0.13 meV per atom in nine of ten, but about one magnetic run in fifty ended in another state."}, "notes": ["A learned potential took the relaxation's first steps, and DFT finished it. No distortion of lower symmetry was looked for, except any that an order of spins or orbitals brings, so the crystal may be unstable against one.", "The values with spin–orbit coupling rest on a further run, with no atom moved and the spins started along c. All the others leave it out.", "The hull is built from a list of measured and predicted phases of these elements, in the same method. Most of those were relaxed by a learned potential and then loosely by DFT, which in a few left the potential's cell as it was.", "In our tests the cohesive energies of 22 transition metals missed by 0.4 eV per atom on average, and a compound carries its elements' errors in proportion.", "The states at the Fermi level are averaged over about 0.1 eV.", "The formation energy is relative to ferromagnetic fcc Co (lower in r²SCAN than its usual form), ferromagnetic fcc Ni and fcc Pt.", "Our list of phases has no other structure of this formula, so none was compared.", "r²SCAN puts the magnetic metals Cr, Fe and Co too low in energy beside many of their compounds, so one that has been made can seem unstable, most of all where that element is among its competing phases. In our tests, the formation energies of CoSb, Co₂P, Zr₂Co, HfCo₂, FeGe, FeSi and Cr₃Si lay about 0.1 to 0.2 eV per atom above measured ones, but those of Pt's alloys with Cr or Fe (CrPt₃, FePt, FePt₃ and Fe₃Pt) lay about as far below.", "r²SCAN can give a metal moments that are too large, or that the real one lacks, and can choose the wrong order."], "values": {"formation_energy_eV_per_atom": -0.097, "energy_above_hull_meV_per_atom": 25, "cohesive_energy_eV_per_atom": 5.12, "band_gap_eV": 0.0, "states_at_fermi_level_per_eV_per_atom": 0.69, "unenhanced_sommerfeld_coefficient_mJ_per_K2_per_mol_of_atoms": 1.63, "density_g_per_cm3": 13.96, "volume_Å3_per_atom": 12.4, "magnetic_order": "ferromagnetic", "kind_of_order_is_decided_in_this_method": true, "net_moment_μB_per_formula_unit": 3.1, "formation_energy_with_spin_orbit_eV_per_atom": -0.092, "band_gap_with_spin_orbit_eV": 0.0, "states_at_fermi_level_with_spin_orbit_per_eV_per_atom": 0.73, "dimensions_of_bonding": 3, "is_polar": true, "nearest_neighbours_Å": {"Co–Ni": 2.55, "Ni–Pt": 2.57}, "neighbours": {"Co": "5 Ni (4 at 2.55 and 1 at 2.69 Å), 5 Pt (1 at 2.57 and 4 at 2.61 Å) and 2 Co at 2.63 Å [cuboctahedron]", "Ni": "5 Co (4 at 2.55 and 1 at 2.69 Å), 5 Pt (1 at 2.57 and 4 at 2.61 Å) and 2 Ni at 2.63 Å [cuboctahedron]", "Pt": "5 Ni (1 at 2.57 and 4 at 2.61 Å), 5 Co (1 at 2.57 and 4 at 2.61 Å) and 2 Pt at 2.63 Å [cuboctahedron]"}, "lowest_mixture_of_other_formulas": [{"formula": "Co2NiPt", "space_group": "Cmcm", "share_of_atoms": 0.667, "formation_energy_eV_per_atom": -0.117, "structure_is_from": "our own calculations"}, {"formula": "NiPt", "space_group": "P4/mmm", "share_of_atoms": 0.333, "formation_energy_eV_per_atom": -0.132, "structure_is_from": "the Materials Project"}], "energy_above_that_mixture_meV_per_atom": 25}, "structure": {"cell": {"a": 2.632, "b": 3.611, "c": 7.828}, "sites": [["Co", "2a", 0, 0, 0], ["Ni", "2a", 0, 0, 0.344], ["Pt", "2a", 0, 0, 0.6718]], "relaxed_in": "r²SCAN", "before_relaxation": {"source": "a calculated one from the Alexandria database", "space_group": "Imm2", "cell": {"a": 2.664, "b": 3.632, "c": 7.877}, "sites": [["Co", "2a", 0, 0, 0], ["Ni", "2a", 0, 0, 0.3433], ["Pt", "2a", 0, 0, 0.6708]]}}, "notes_on_the_results": {"notes": ["The relaxed crystal is itself among the listed phases, one from Alexandria."]}, "run_times": {"relaxation_and_ground_state": ["The learned potential PET-OMat, first guess at the structure, which DFT may not use (3 atoms): 10 s on 4 vCPUs (AMD EPYC).", "r²SCAN single point, 15 runs: from 9 s (3 atoms, 240 k-points, spin-polarised) to 3.3 min (6 atoms, 576 k-points, spin-polarised, light settings) on 4 vCPUs (AMD EPYC), summing to 9.4 min.", "r²SCAN relaxation (3 atoms, 960 k-points, spin-polarised, 5 steps): 24 s on 4 vCPUs (AMD EPYC).", "r²SCAN relaxation, 3 runs (spin-polarised): from 16 s (6 atoms, 480 k-points, 5 steps) to 43 s (3 atoms, 6,000 k-points, 6 steps) on 16 vCPUs (AMD EPYC), summing to 76 s.", "r²SCAN single point (6 atoms, 576 k-points, spin-polarised, light settings): 65 s on 4 vCPUs (AMD EPYC).", "r²SCAN single point with band energies (3 atoms, 6,000 k-points, bands at 915 k-points, spin-polarised): 33 s on 16 vCPUs (AMD EPYC).", "r²SCAN single point with density of states (3 atoms, 3,888 k-points, spin-polarised): 20 s on 16 vCPUs (AMD EPYC).", "r²SCAN+SOC single point with density of states (3 atoms, 3,888 k-points): 55 s on 16 vCPUs (AMD EPYC).", "Together these used 93 vCPU-minutes."]}}